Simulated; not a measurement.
{"formula": "La8Co3Au2", "space_group": "C2/m", "property": "orbital make-up of the electronic states", "method": {"name": "r²SCAN, with Löwdin's projections of the states", "program": "our DFT code", "known_error": "In our tests on 61 crystals, our DFT code and VASP agreed within 0.05 eV on a centre and 1 point on a share nine times in ten, but another choice of orbitals often changes a share by 10 to 60% of itself, and typically moves a centre by 0.1 eV, or by 0.3 for an early metal's d and 0.7 for a metal's p."}, "notes": ["Our DFT code projects the states on free atoms' orbitals, made orthogonal by Löwdin's method, and our own script averages over energy, so counts and shares are approximate.", "A shell's centre is the mean energy of the middle 80% of its filled states, over all its element's atoms, and its marks are the means around their 10% and 90% points. Its count includes its share of the bonds, so a formally empty shell has one too.", "Energies are from the Fermi level, and states are counted down to −12 eV, or −17 for La 5d. A shell may have gaps between its marks, so its centre is a mean and needn't be a level. Weight in a distant band can pull a mark far out, and the centre too.", "Densities of states are of both spins, and are converged to about 5%, except beside narrow peaks and in dips. Those at the Fermi level are averaged over about 0.1 eV, so beside a steep edge they take in its tail.", "The rest of the states lies in shells that aren't named, such as most elements' outer s, or in no orbital, as between the atoms. Most metals' empty p shells aren't projected on, so their neighbours' counts and shares take in part of that weight.", "The d shell of La is wide enough to take in part of the neighbours' states, so its weight in the filled states and at the Fermi level can be too high.", "The f shell of La is empty in the free atom, so its count is mixed in from other states, and its weight in the filled states and at the Fermi level depends much on the projection.", "These states are calculated without spin–orbit coupling, which would split Au 5d.", "The remaining notes are on the crystal's structure and ground state.", "r²SCAN puts the magnetic metals Cr, Fe and Co too low in energy beside many of their compounds, so one that has been made can seem unstable, most of all where that element is among its competing phases."], "values": {"filled_shells": {"La 5d": {"electrons_per_atom": 2.2, "centre_eV": -1.58, "lower_mark_eV": -3.7, "upper_mark_eV": -0.2}, "La 4f": {"electrons_per_atom": 0.2, "centre_eV": -1.5, "lower_mark_eV": -3.5, "upper_mark_eV": -0.2}, "Co 3d": {"electrons_per_atom": 8.0, "centre_eV": -1.69, "lower_mark_eV": -2.2, "upper_mark_eV": -1.3}, "Au 5d": {"electrons_per_atom": 9.5, "centre_eV": -5.09, "lower_mark_eV": -5.2, "upper_mark_eV": -5.0}}, "states_at_the_fermi_level_per_eV_per_atom": 0.94, "mean_states_per_eV_per_atom_in_ranges_from_the_fermi_level": {"−1.5 to 0 eV": 0.94, "−0.3 to 0 eV": 0.8, "0 to 0.3 eV": 1.01, "0 to 1.5 eV": 1.3}, "shares_at_the_fermi_level_percent": {"La 5d": 68, "Co 3d": 7, "La 4f": 6, "Au 5d": 1, "the rest": 18}, "states_at_the_fermi_level_per_eV_per_atom_of_its_element": {"La 5d": 1.05, "La 4f": 0.094, "Co 3d": 0.28, "Au 5d": 0.05}}, "structure": {"cell": {"a": 15.229, "b": 8.009, "c": 6.992, "beta": 107.8}, "sites": [["La", "4i", 0.1083, 0, 0.4055], ["La", "4i", 0.3949, 0, 0.5686], ["La", "8j", 0.1094, 0.2356, 0.9038], ["Co", "2a", 0, 0, 0], ["Co", "4h", 0, 0.2542, 0.5], ["Au", "4i", 0.2594, 0, 0.8275]], "relaxed_in": "r²SCAN", "starting_structure": "a calculated one from the Alexandria database"}, "ground_state": {"method": "r²SCAN", "program": "our DFT code", "energy_above_hull_meV_per_atom": 114, "magnetic_order": "none"}, "notes_on_the_results": {"notes": ["Within 1.5 eV of the Fermi level the density of states, per eV and atom and averaged over about 0.1 eV, is highest (2.69) at the lower end of that range. Within 1.5 eV of the Fermi level it is lowest (0.51) at −0.65 eV."]}, "run_times": {"this_property": ["Our DFT code, r²SCAN single point with density of states (13 atoms, 150 k-points, 10×10×10 k-mesh for the density of states): 1.7 min on 16 vCPUs (AMD EPYC)."]}}